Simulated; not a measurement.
{"material": "PdIn on Ge(111)", "family": "metallic compounds on silicon and germanium", "design": {"semiconductor": "Ge", "face": "(111)", "contact": "PdIn"}, "name": "PdIn on Ge(111)", "semiconductor": "Ge", "semiconductor_face": "(111)", "contact": "PdIn", "contact_structure": "CsCl type", "contact_space_group": "Pm-3m", "spin": "none, so any magnetic order is left out", "terminating_element": null, "segregated_element": null, "method": "Periodic cells of alternating semiconductor and contact, each with two interfaces and its own orientation of the contact, which takes the strain. The learned potential PET-MAD chose each cell's endings and arrangement. Our DFT code then relaxed all but the semiconductor's middle in r²SCAN (PAW, 480 eV). A barrier joins r²SCAN's Fermi level to the bulk's HSE06 band edges through the electrostatic potential in that middle, with spin–orbit coupling in the valence edge. It and the interface energy are means of the cell's two interfaces. The interface energy is against the bulk semiconductor and the strained contact, whose strain energy is the learned potential's, at the chemical potentials given, which are in the middle of any range that is left free, and against the pure element for any added atoms. That with no reservoir has each cell at the potentials that favour it least, of those that the two crystals allow. A relaxation has settled once its forces are under 0.12 eV/Å and the next step promises under 0.03 eV, or once they are under 0.35 eV/Å and two steps have gained under 0.03 eV.", "check_against_measurements": {"summary": "This method failed its comparison with measurements on such contacts. Against published barriers of 12 compound contacts on Si and Ge, half of them sputtered nitrides and most with one reading, it was 0.30 eV off (root mean square). The difference between two contacts was 0.36 eV off, which is worse than the 0.26 eV of predicting none, and had the right sign in only 7 of 18 pairs that differ by 0.2 eV or more. Three of the nitrides, including the worst miss, had an amorphous layer at the interface, which the calculation lacks, but it fails without them too. SiGe and interface energies are unchecked. So these values are this method's, and aren't known to be a real contact's.", "properties": {}}, "known_limit": "In the comparison with measurements, six of the seven contacts on Ge whose electron barriers were calculated under 0.35 eV measure 0.49 to 0.60 eV. So a low calculated electron barrier on Ge, or a high one for holes, is probably not a real contact's.", "notes": ["every interface is clean and at 0 K; the search lets the outer 3 to 4 Å of each crystal mix, which for a reactive metal can take up most or all of the contact, as that may be only 11 Å thick", "the search is short and can miss the lowest arrangement, and the barriers have no image lowering or band bending", "the k-mesh is shifted to leave out the zone's centre, so states at a band's very edge aren't sampled; a negative barrier means that the Fermi level lies in the band, and its size is rough", "VASP supplied the band edges' small steps from the k-mesh to the true extrema, and the spin–orbit shift"], "caution": "Some of these results are doubtful; see the notes after them.", "electron_barrier_eV": 0.69, "hole_barrier_eV": -0.04, "hse06_band_gap_eV": 0.65, "interface_energy_J_per_m2": 0.7, "interface_energy_with_no_reservoir_J_per_m2": 1.07, "values_are": "means over the cells", "cells_without_a_result": 0, "barrier_standard_error_eV": 0.1, "barrier_standard_error_is": "from the 0.14 eV by which such a contact's cells usually scatter", "chemical_potentials_against_the_elements_eV": {"Ge": 0.0, "Pd": -0.57, "In": -0.57}, "cells": [{"contact_face": "(111)", "contact_strains_percent": [0.3, 0.3], "area_angstrom2": 55.8, "formula": "Ge56In18Pd22", "electron_barrier_eV": 0.66, "hole_barrier_eV": -0.0, "interface_energy_J_per_m2": 0.7, "rough_electron_barriers_at_the_semiconductors_upper_and_lower_faces_from_the_field_in_its_middle_eV": [0.53, 0.79], "k_mesh": [4, 4, 1], "largest_force_eV_per_angstrom": 0.049, "relaxation_settled": true, "thickest_mixed_layer_angstrom": 0.0, "contact_atoms": 40, "contact_atoms_over_3.6_angstrom_from_the_semiconductors": 25, "structure_from_the_learned_potential": {"lattice_angstrom": [[8.027, 0.0, 0.0], [-4.013, 6.951, 0.0], [1.255, 2.194, 35.562]], "species": ["In", "In", "In", "Pd", "Pd", "Pd", "In", "In", "In", "Pd", "Pd", "Pd", "Ge", "Ge", "Ge", "Ge", "Ge", "Ge", "Ge", "Ge", "Ge", "Ge", "Ge", "Ge", "Ge", "Ge", "Ge", "Ge", "Ge", "Ge", "Ge", "Ge", "Ge", "Ge", "Ge", "Ge", "Ge", "Ge", "Ge", "Ge", "Ge", "Ge", "Ge", "Ge", "Ge", "Ge", "Ge", "Ge", "Ge", "Ge", "Ge", "Ge", "Ge", "Ge", "Ge", "Ge", "Ge", "Ge", "Ge", "Ge", "Ge", "Ge", "Ge", "Ge", "Ge", "Ge", "Ge", "Ge", "Pd", "Pd", "Pd", "Pd", "In", "In", "In", "Pd", "Pd", "Pd", "In", "In", "In", "Pd", "Pd", "Pd", "In", "In", "In", "Pd", "Pd", "Pd", "In", "In", "In", "Pd", "Pd", "Pd"], "cartesian_positions_angstrom": [[1.331, 2.268, -13.265], [-2.663, 4.745, -13.286], [5.481, 0.104, -13.277], [0.034, 4.685, -12.467], [4.035, 2.367, -12.355], [0.007, -0.004, -11.436], [2.542, 4.617, -11.18], [-1.217, 6.893, -11.281], [-1.276, 2.483, -11.298], [1.425, 2.238, -10.594], [5.273, 4.617, -10.615], [5.384, 0.173, -10.605], [0.004, 0.002, -8.925], [2.019, 3.543, -8.557], [-1.949, 3.427, -8.594], [-0.059, 6.914, -8.588], [6.028, 1.088, -7.844], [1.954, 1.18, -7.842], [4.079, 4.674, -7.839], [-0.003, 4.628, -7.742], [2.007, 1.158, -5.325], [0.0, 4.634, -5.325], [6.02, 1.158, -5.325], [4.013, 4.634, -5.325], [4.013, 2.317, -4.506], [2.007, 5.793, -4.506], [0.0, 2.317, -4.506], [-2.007, 5.793, -4.506], [4.013, 2.317, -2.048], [2.007, 5.793, -2.048], [0.0, 2.317, -2.048], [-2.007, 5.793, -2.048], [-2.007, 3.476, -1.229], [-4.013, 6.951, -1.229], [2.007, 3.476, -1.229], [0.0, 6.951, -1.229], [6.02, 3.476, 1.229], [4.013, 6.951, 1.229], [2.007, 3.476, 1.229], [0.0, 6.951, 1.229], [0.0, 4.634, 2.048], [2.007, 1.158, 2.048], [4.013, 4.634, 2.048], [6.02, 1.158, 2.048], [0.0, 4.634, 4.506], [2.007, 1.158, 4.506], [4.013, 4.634, 4.506], [6.02, 1.158, 4.506], [2.007, 5.793, 5.325], [4.013, 2.317, 5.325], [-2.007, 5.793, 5.325], [0.0, 2.317, 5.325], [-1.971, 5.77, 7.776], [1.962, 5.77, 7.775], [-0.002, 2.363, 7.776], [4.009, 2.317, 7.839], [4.008, 6.951, 8.403], [1.991, 3.484, 8.703], [-1.997, 3.481, 8.699], [-0.005, 6.937, 8.702], [4.003, 6.948, 10.8], [1.938, 3.518, 11.229], [-0.018, 6.876, 11.228], [-1.95, 3.505, 11.224], [1.931, 1.138, 11.838], [6.06, 1.11, 11.836], [4.019, 4.699, 11.841], [-0.011, 4.631, 12.381], [-4.01, 6.949, 13.326], [2.626, 4.433, 13.909], [2.858, 0.053, 13.903], [6.57, 2.46, 13.892], [5.529, 0.034, 14.647], [5.231, 4.76, 14.667], [1.279, 2.142, 14.692], [0.001, 4.643, 14.905], [4.021, 2.304, 15.667], [8.022, -0.016, 16.102], [2.565, 4.564, 16.629], [-1.278, 6.881, 16.621], [-1.321, 2.402, 16.616], [5.269, 4.625, 17.604], [5.382, 0.029, 17.559], [1.328, 2.217, 17.701], [4.009, 2.284, 18.491], [-0.019, 4.622, 18.415], [7.995, -0.051, 18.739], [2.722, -0.032, 19.449], [6.679, 2.384, 19.447], [2.588, 4.489, 19.472], [5.299, 4.61, 20.428], [5.365, -0.035, 20.37], [1.301, 2.23, 20.526], [4.056, 2.254, 21.338], [-0.046, 4.643, 21.26], [7.958, -0.111, 21.557]]}, "structure_relaxed_in_r2scan": {"lattice_angstrom": [[8.027, 0.0, 0.0], [-4.013, 6.951, 0.0], [1.267, 2.189, 35.604]], "species": ["In", "In", "In", "Pd", "Pd", "Pd", "In", "In", "In", "Pd", "Pd", "Pd", "Ge", "Ge", "Ge", "Ge", "Ge", "Ge", "Ge", "Ge", "Ge", "Ge", "Ge", "Ge", "Ge", "Ge", "Ge", "Ge", "Ge", "Ge", "Ge", "Ge", "Ge", "Ge", "Ge", "Ge", "Ge", "Ge", "Ge", "Ge", "Ge", "Ge", "Ge", "Ge", "Ge", "Ge", "Ge", "Ge", "Ge", "Ge", "Ge", "Ge", "Ge", "Ge", "Ge", "Ge", "Ge", "Ge", "Ge", "Ge", "Ge", "Ge", "Ge", "Ge", "Ge", "Ge", "Ge", "Ge", "Pd", "Pd", "Pd", "Pd", "In", "In", "In", "Pd", "Pd", "Pd", "In", "In", "In", "Pd", "Pd", "Pd", "In", "In", "In", "Pd", "Pd", "Pd", "In", "In", "In", "Pd", "Pd", "Pd"], "cartesian_positions_angstrom": [[1.328, 2.28, -13.292], [-2.655, 4.78, -13.307], [5.496, 0.114, -13.302], [0.04, 4.687, -12.497], [4.049, 2.365, -12.423], [0.02, 0.006, -11.362], [2.587, 4.638, -11.211], [-1.244, 6.919, -11.286], [-1.259, 2.448, -11.291], [1.456, 2.307, -10.65], [5.324, 4.574, -10.664], [5.336, 0.132, -10.646], [0.012, -0.025, -8.842], [2.022, 3.531, -8.565], [-1.955, 3.412, -8.596], [-0.05, 6.918, -8.58], [6.026, 1.091, -7.827], [1.969, 1.183, -7.828], [4.072, 4.64, -7.814], [-0.011, 4.617, -7.749], [2.007, 1.158, -5.325], [0.0, 4.634, -5.325], [6.02, 1.158, -5.325], [4.013, 4.634, -5.325], [4.013, 2.317, -4.506], [2.007, 5.793, -4.506], [0.0, 2.317, -4.506], [-2.007, 5.793, -4.506], [4.013, 2.317, -2.048], [2.007, 5.793, -2.048], [0.0, 2.317, -2.048], [-2.007, 5.793, -2.048], [-2.007, 3.476, -1.229], [-4.013, 6.951, -1.229], [2.007, 3.476, -1.229], [0.0, 6.951, -1.229], [6.02, 3.476, 1.229], [4.013, 6.951, 1.229], [2.007, 3.476, 1.229], [0.0, 6.951, 1.229], [0.0, 4.634, 2.048], [2.007, 1.158, 2.048], [4.013, 4.634, 2.048], [6.02, 1.158, 2.048], [0.0, 4.634, 4.506], [2.007, 1.158, 4.506], [4.013, 4.634, 4.506], [6.02, 1.158, 4.506], [2.007, 5.793, 5.325], [4.013, 2.317, 5.325], [-2.007, 5.793, 5.325], [0.0, 2.317, 5.325], [-1.966, 5.772, 7.776], [1.957, 5.774, 7.777], [-0.011, 2.35, 7.779], [4.0, 2.332, 7.844], [4.006, 6.938, 8.394], [1.974, 3.488, 8.686], [-2.003, 3.485, 8.676], [-0.011, 6.954, 8.681], [4.006, 6.942, 10.793], [1.919, 3.514, 11.203], [-0.021, 6.911, 11.195], [-1.966, 3.498, 11.192], [1.907, 1.136, 11.829], [6.072, 1.107, 11.808], [4.008, 4.683, 11.834], [-0.028, 4.656, 12.316], [-4.02, 6.938, 13.36], [2.653, 4.433, 13.936], [2.858, 0.09, 13.92], [6.516, 2.416, 13.903], [5.507, 0.01, 14.668], [5.242, 4.755, 14.656], [1.273, 2.15, 14.667], [-0.023, 4.616, 14.861], [4.004, 2.305, 15.703], [8.027, 0.007, 16.146], [2.561, 4.583, 16.622], [-1.263, 6.865, 16.618], [-1.309, 2.42, 16.598], [5.278, 4.617, 17.609], [5.377, 0.01, 17.603], [1.348, 2.249, 17.657], [4.009, 2.285, 18.484], [-0.014, 4.614, 18.421], [8.024, -0.028, 18.75], [2.743, -0.024, 19.467], [6.669, 2.389, 19.455], [2.607, 4.512, 19.47], [5.318, 4.625, 20.442], [5.37, -0.033, 20.407], [1.319, 2.258, 20.532], [4.063, 2.277, 21.338], [-0.043, 4.632, 21.301], [7.994, -0.075, 21.551]]}}, {"contact_face": "(100)", "contact_strains_percent": [6.4, 2.4], "area_angstrom2": 69.7, "formula": "Ge80In30Pd24", "electron_barrier_eV": 0.73, "hole_barrier_eV": -0.07, "interface_energy_J_per_m2": 0.71, "k_mesh": [4, 4, 1], "largest_force_eV_per_angstrom": 0.033, "relaxation_settled": true, "thickest_mixed_layer_angstrom": 0.0, "contact_atoms": 54, "contact_atoms_over_3.6_angstrom_from_the_semiconductors": 42, "structure_from_the_learned_potential": {"lattice_angstrom": [[0.0, 6.951, 0.0], [-10.033, -3.476, 0.0], [-2.634, 2.439, 41.4]], "species": ["In", "In", "In", "In", "In", "In", "Pd", "Pd", "Pd", "Pd", "Pd", "Pd", "In", "In", "In", "In", "In", "In", "Ge", "Ge", "Ge", "Ge", "Ge", "Ge", "Ge", "Ge", "Ge", "Ge", "Ge", "Ge", "Ge", "Ge", "Ge", "Ge", "Ge", "Ge", "Ge", "Ge", "Ge", "Ge", "Ge", "Ge", "Ge", "Ge", "Ge", "Ge", "Ge", "Ge", "Ge", "Ge", "Ge", "Ge", "Ge", "Ge", "Ge", "Ge", "Ge", "Ge", "Ge", "Ge", "Ge", "Ge", "Ge", "Ge", "Ge", "Ge", "Ge", "Ge", "Ge", "Ge", "Ge", "Ge", "Ge", "Ge", "Ge", "Ge", "Ge", "Ge", "Ge", "Ge", "Ge", "Ge", "Ge", "Ge", "Ge", "Ge", "Ge", "Ge", "Ge", "Ge", "Ge", "Ge", "Ge", "Ge", "Ge", "Ge", "Ge", "Ge", "In", "In", "In", "In", "In", "In", "Pd", "Pd", "Pd", "Pd", "Pd", "Pd", "In", "In", "In", "In", "In", "In", "Pd", "Pd", "Pd", "Pd", "Pd", "Pd", "In", "In", "In", "In", "In", "In", "Pd", "Pd", "Pd", "Pd", "Pd", "Pd"], "cartesian_positions_angstrom": [[-4.321, 2.245, -17.654], [-7.699, 2.244, -17.657], [-7.682, -1.22, -17.604], [-4.346, -1.22, -17.603], [-0.973, 2.249, -17.617], [-1.02, 5.726, -17.619], [-6.011, 3.893, -16.131], [-9.37, -3.027, -16.088], [-6.01, 0.614, -16.087], [-2.648, 3.928, -16.082], [-9.362, 0.575, -16.062], [-2.664, 0.568, -16.06], [-7.627, -1.244, -14.554], [-4.404, -1.248, -14.552], [-0.899, 2.235, -14.531], [-1.088, 5.713, -14.53], [-4.316, 2.264, -14.538], [-7.708, 2.264, -14.54], [-6.007, -1.229, -12.096], [-0.045, 2.286, -11.972], [-1.942, 5.763, -11.974], [-4.022, 2.322, -11.924], [-8.001, 2.323, -11.927], [-8.016, -0.017, -11.153], [-4.002, -0.017, -11.15], [-6.012, 3.468, -11.061], [-10.016, 3.468, -11.058], [-2.008, 3.47, -11.058], [-8.018, -0.006, -8.658], [-4.008, -0.006, -8.655], [-6.015, 3.491, -8.6], [-2.008, 3.481, -8.6], [-10.02, 3.481, -8.599], [-6.014, 1.156, -7.802], [-10.02, 1.155, -7.791], [-2.008, 1.156, -7.79], [-8.02, -2.304, -7.779], [-4.01, 4.645, -7.779], [-8.027, -2.317, -5.325], [-4.013, 4.634, -5.325], [-6.02, 1.158, -5.325], [0.0, 4.634, -5.325], [-2.007, 1.158, -5.325], [-6.02, -1.158, -4.506], [-2.007, 5.793, -4.506], [-4.013, 2.317, -4.506], [-8.027, 2.317, -4.506], [0.0, 2.317, -4.506], [-6.02, -1.158, -2.048], [-2.007, 5.793, -2.048], [-4.013, 2.317, -2.048], [-8.027, 2.317, -2.048], [0.0, 2.317, -2.048], [-4.013, 0.0, -1.229], [0.0, 6.951, -1.229], [-2.007, 3.476, -1.229], [-6.02, 3.476, -1.229], [-8.027, 0.0, -1.229], [-4.013, 0.0, 1.229], [0.0, 6.951, 1.229], [-2.007, 3.476, 1.229], [-6.02, 3.476, 1.229], [-8.027, 0.0, 1.229], [-2.007, 1.158, 2.048], [-8.027, -2.317, 2.048], [0.0, 4.634, 2.048], [-4.013, 4.634, 2.048], [-6.02, 1.158, 2.048], [-2.007, 1.158, 4.506], [-8.027, -2.317, 4.506], [0.0, 4.634, 4.506], [-4.013, 4.634, 4.506], [-6.02, 1.158, 4.506], [0.0, 2.317, 5.325], [-6.02, -1.158, 5.325], [-8.027, 2.317, 5.325], [-2.007, 5.793, 5.325], [-4.013, 2.317, 5.325], [-4.016, 2.306, 7.779], [-10.04, -1.172, 7.779], [-6.018, -1.156, 7.789], [-8.037, 2.32, 7.792], [-2.009, 5.793, 7.802], [-8.039, -0.007, 8.598], [-2.011, 3.459, 8.603], [-6.017, 3.472, 8.602], [-4.016, 0.005, 8.651], [-10.04, -3.47, 8.661], [-8.047, 0.005, 11.055], [-6.02, 3.483, 11.062], [-2.017, 3.48, 11.063], [-4.022, 0.017, 11.141], [-10.043, -3.459, 11.159], [-0.026, 4.624, 11.925], [-4.002, 4.631, 11.926], [-6.084, 1.182, 11.96], [-7.982, -2.285, 11.983], [-2.025, 1.224, 12.1], [-3.652, 4.685, 14.536], [-0.265, 4.666, 14.541], [-6.866, 1.232, 14.53], [-7.082, -2.248, 14.534], [-3.559, 1.235, 14.566], [-0.338, 1.238, 14.557], [-8.637, 2.87, 16.068], [-5.314, -0.59, 16.066], [-5.315, 3.031, 16.087], [-1.945, 6.326, 16.098], [-8.612, -0.434, 16.098], [-1.966, 3.055, 16.14], [-7.003, -2.261, 17.619], [-6.941, 1.222, 17.626], [-3.628, 1.21, 17.605], [-0.284, 1.215, 17.601], [-3.646, 4.702, 17.659], [-0.271, 4.692, 17.665], [-8.64, 2.958, 19.175], [-1.955, -0.507, 19.181], [-5.307, -0.515, 19.176], [-8.636, -0.526, 19.178], [-1.96, 2.938, 19.187], [-5.302, 2.95, 19.176], [-6.975, 1.216, 20.706], [-0.291, 4.69, 20.712], [-3.633, 4.691, 20.708], [-6.97, -2.261, 20.696], [-0.281, 1.216, 20.69], [-3.631, 1.214, 20.697], [-8.644, 2.942, 22.22], [-1.964, -0.527, 22.228], [-5.295, -0.516, 22.228], [-8.643, -0.513, 22.216], [-1.963, 2.955, 22.226], [-5.294, 2.943, 22.227]]}, "structure_relaxed_in_r2scan": {"lattice_angstrom": [[0.0, 6.951, 0.0], [-10.033, -3.476, 0.0], [-2.646, 2.436, 41.319]], "species": ["In", "In", "In", "In", "In", "In", "Pd", "Pd", "Pd", "Pd", "Pd", "Pd", "In", "In", "In", "In", "In", "In", "Ge", "Ge", "Ge", "Ge", "Ge", "Ge", "Ge", "Ge", "Ge", "Ge", "Ge", "Ge", "Ge", "Ge", "Ge", "Ge", "Ge", "Ge", "Ge", "Ge", "Ge", "Ge", "Ge", "Ge", "Ge", "Ge", "Ge", "Ge", "Ge", "Ge", "Ge", "Ge", "Ge", "Ge", "Ge", "Ge", "Ge", "Ge", "Ge", "Ge", "Ge", "Ge", "Ge", "Ge", "Ge", "Ge", "Ge", "Ge", "Ge", "Ge", "Ge", "Ge", "Ge", "Ge", "Ge", "Ge", "Ge", "Ge", "Ge", "Ge", "Ge", "Ge", "Ge", "Ge", "Ge", "Ge", "Ge", "Ge", "Ge", "Ge", "Ge", "Ge", "Ge", "Ge", "Ge", "Ge", "Ge", "Ge", "Ge", "Ge", "In", "In", "In", "In", "In", "In", "Pd", "Pd", "Pd", "Pd", "Pd", "Pd", "In", "In", "In", "In", "In", "In", "Pd", "Pd", "Pd", "Pd", "Pd", "Pd", "In", "In", "In", "In", "In", "In", "Pd", "Pd", "Pd", "Pd", "Pd", "Pd"], "cartesian_positions_angstrom": [[-4.299, 2.256, -17.601], [-7.711, 2.244, -17.61], [-7.668, -1.21, -17.56], [-4.345, -1.213, -17.554], [-0.965, 2.262, -17.557], [-1.026, 5.722, -17.558], [-6.021, 3.895, -16.149], [-9.385, -3.025, -16.076], [-6.005, 0.624, -16.089], [-2.632, 3.924, -16.051], [-9.361, 0.585, -16.023], [-2.667, 0.58, -16.035], [-7.634, -1.23, -14.537], [-4.399, -1.246, -14.535], [-0.905, 2.239, -14.488], [-1.083, 5.725, -14.49], [-4.328, 2.284, -14.508], [-7.7, 2.29, -14.509], [-6.014, -1.215, -12.078], [-0.069, 2.293, -11.93], [-1.93, 5.768, -11.934], [-4.036, 2.322, -11.886], [-8.001, 2.323, -11.887], [-8.031, -0.022, -11.147], [-3.994, -0.022, -11.146], [-6.016, 3.476, -11.047], [-10.007, 3.472, -11.041], [-2.025, 3.472, -11.043], [-8.026, -0.008, -8.645], [-4.007, -0.008, -8.645], [-6.017, 3.494, -8.591], [-2.017, 3.484, -8.587], [-10.015, 3.485, -8.586], [-6.015, 1.153, -7.81], [-10.025, 1.154, -7.796], [-2.005, 1.154, -7.795], [-8.017, -2.309, -7.777], [-4.013, 4.642, -7.778], [-8.027, -2.317, -5.325], [-4.013, 4.634, -5.325], [-6.02, 1.158, -5.325], [0.0, 4.634, -5.325], [-2.007, 1.158, -5.325], [-6.02, -1.158, -4.506], [-2.007, 5.793, -4.506], [-4.013, 2.317, -4.506], [-8.027, 2.317, -4.506], [0.0, 2.317, -4.506], [-6.02, -1.158, -2.048], [-2.007, 5.793, -2.048], [-4.013, 2.317, -2.048], [-8.027, 2.317, -2.048], [0.0, 2.317, -2.048], [-4.013, 0.0, -1.229], [0.0, 6.951, -1.229], [-2.007, 3.476, -1.229], [-6.02, 3.476, -1.229], [-8.027, 0.0, -1.229], [-4.013, 0.0, 1.229], [0.0, 6.951, 1.229], [-2.007, 3.476, 1.229], [-6.02, 3.476, 1.229], [-8.027, 0.0, 1.229], [-2.007, 1.158, 2.048], [-8.027, -2.317, 2.048], [0.0, 4.634, 2.048], [-4.013, 4.634, 2.048], [-6.02, 1.158, 2.048], [-2.007, 1.158, 4.506], [-8.027, -2.317, 4.506], [0.0, 4.634, 4.506], [-4.013, 4.634, 4.506], [-6.02, 1.158, 4.506], [0.0, 2.317, 5.325], [-6.02, -1.158, 5.325], [-8.027, 2.317, 5.325], [-2.007, 5.793, 5.325], [-4.013, 2.317, 5.325], [-4.011, 2.309, 7.78], [-10.04, -1.168, 7.779], [-6.02, -1.156, 7.794], [-8.034, 2.322, 7.8], [-2.008, 5.797, 7.812], [-8.042, -0.011, 8.589], [-2.006, 3.457, 8.595], [-6.007, 3.467, 8.592], [-4.019, 0.005, 8.642], [-10.033, -3.468, 8.654], [-8.047, 0.002, 11.045], [-5.995, 3.48, 11.052], [-2.006, 3.473, 11.053], [-4.028, 0.019, 11.139], [-10.026, -3.454, 11.165], [-0.018, 4.623, 11.895], [-3.982, 4.631, 11.895], [-6.088, 1.179, 11.931], [-7.95, -2.293, 11.947], [-2.021, 1.213, 12.084], [-3.642, 4.667, 14.518], [-0.267, 4.652, 14.523], [-6.88, 1.217, 14.5], [-7.068, -2.244, 14.501], [-3.561, 1.241, 14.548], [-0.329, 1.225, 14.553], [-8.63, 2.875, 16.045], [-5.302, -0.58, 16.049], [-5.34, 3.018, 16.058], [-1.958, 6.32, 16.104], [-8.605, -0.446, 16.1], [-1.949, 3.053, 16.164], [-6.998, -2.269, 17.576], [-6.932, 1.226, 17.582], [-3.618, 1.208, 17.569], [-0.295, 1.205, 17.577], [-3.668, 4.69, 17.616], [-0.257, 4.699, 17.63], [-8.636, 2.969, 19.161], [-1.958, -0.542, 19.176], [-5.298, -0.507, 19.147], [-8.646, -0.541, 19.145], [-1.983, 2.965, 19.181], [-5.288, 2.934, 19.166], [-6.984, 1.215, 20.667], [-0.278, 4.682, 20.681], [-3.647, 4.69, 20.681], [-6.96, -2.259, 20.659], [-0.298, 1.224, 20.662], [-3.623, 1.215, 20.677], [-8.651, 2.974, 22.167], [-1.975, -0.542, 22.184], [-5.314, -0.504, 22.178], [-8.626, -0.537, 22.163], [-1.964, 2.973, 22.2], [-5.307, 2.94, 22.196]]}}], "notes_on_the_results": {"notes": ["at hole barriers under 0.02 eV the Fermi level is inside r²SCAN's own valence band, whose holes may hold the barrier up", "the search could add or remove atoms at the chemical potentials given, as if from a reservoir, and the interface energy includes what that gained; had the two crystals been their only source, with pure elements left over, the same cells would give 1.07 J/m², or less if those elements reacted in turn"]}, "run_times": ["structure search with the learned potential PET-MAD, 2 runs (96 to 134 atoms): 492 to 495 s each on 16 vCPUs (AMD EPYC, Intel Xeon).", "r²SCAN relaxation in our DFT code, 2 runs (96 to 134 atoms): 69 to 140 s each on 16 vCPUs (AMD EPYC, Intel Xeon).", "r²SCAN single point in our DFT code (96 atoms): 621 s on 16 vCPUs (Intel Xeon).", "r²SCAN single point in our DFT code (134 atoms): 141 s on 60 vCPUs (AMD EPYC)."]}